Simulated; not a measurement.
{"formula": "ZrCo3B2", "space_group": "P6/mmm", "property": "vacancy", "of": {"defect": "Co vacancy", "charge": 0}, "method": {"name": "r²SCAN supercell, relaxed in a fixed cell", "program": "dft", "known_error": "In 25 pure metals the vacancy's energy was 0.3 eV from the measured one on average and up to 1.1 eV off; no alloy or metallic compound was checked, and of magnetic compounds only two oxides, whose O vacancies were 0.3 and 0.9 eV too high."}, "notes": ["The remaining notes are on the crystal's structure and ground state.", "A real form can lie above another if it is made at high pressure or temperature. DFT can also misrank two forms, as r²SCAN puts rutile above anatase, and hcp Co above bcc.", "r²SCAN puts the magnetic metals Cr, Fe and Co too low in energy beside many of their compounds, so one that has been made can seem unstable, most of all where that element is among its competing phases."], "caution": "Some of these results are doubtful; see the notes after them.", "structure": {"cell": {"a": 4.834, "c": 3.008}, "sites": [["Zr", "1a", 0, 0, 0], ["Co", "3g", 0.5, 0, 0.5], ["B", "2c", "1/3", "2/3", 0]], "relaxed_in": "r²SCAN", "starting_structure": "a calculated one from the Materials Project"}, "values": {"formation_energy_with_its_atom_put_in_its_element_eV": null, "element_as": null, "change_of_net_moment_muB": null}, "ground_state": {"method": "r²SCAN", "program": "dft", "energy_above_hull_meV_per_atom": 57, "magnetic_order": "none"}, "notes_on_the_results": {"notes": ["Another defect let the crystal relax to a form that is 6 meV per atom lower, so the crystal may be unstable, though in a metal so small a gain may come from the sampling of k-points.", "Its energy isn't settled. It changes the moments of atoms over 5.1 Å away by up to 0.4 μB, so either its own holes or electrons have settled far from it, or the whole supercell has turned magnetic. In a supercell of 72 atoms that repeats every 9.7 Å, the calculation gave 2.15 eV for the vacancy, against ferromagnetic fcc Co (space group Fm-3m, lower in r²SCAN than its usual form). The cell's net moment changed by 4.01 μB. A lone vacancy's energy in this crystal may be very different, so nothing here counts as a value. A learned potential (PET-OMat) gave DFT its first guess.", "The remaining notes are on the crystal's structure and ground state.", "Another structure of this formula, one from the Materials Project in space group R-3m, lies 10 meV per atom below the crystal."]}, "run_times": {"this_property": ["The learned potential PET-OMat, relaxations of a supercell with a vacancy (71 atoms, 1 defect position): 34 s on 16 vCPUs (Intel Xeon).", "r²SCAN relaxation in a fixed cell, 5 runs (3×3×3 k-mesh): from 27 s (71 atoms, 6 steps) to 5.5 min (71 atoms, spin-polarised, 5 steps) on 16 vCPUs, summing to 13 min.", "r²SCAN single point, 8 runs (71 atoms, spin-polarised): from 1.8 min (3×3×3 k-mesh) to 10 min (192 k-points) on 16 vCPUs, summing to 26 min.", "r²SCAN single point, 2 runs (6 atoms): 11 s (324 k-points) and 34 s (2,304 k-points) on 4 vCPUs (Intel Xeon).", "Together these used 11 vCPU-hours.", "Its runs, timed or not, include those on the perfect crystal, but not any shared ones behind its element's energy."]}}